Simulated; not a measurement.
{"formula": "BeZnSn2As4", "space_group": "I-42m", "property": "Seebeck coefficient against doping and temperature", "of": {"carriers": "holes"}, "method": {"name": "Boltzmann equation at a constant relaxation time, on HSE06's bands with spin–orbit coupling, as our own script fitted them to its levels and r²SCAN's", "program": "The DFT code and BoltzTraP2 26.3.1", "known_error": "In our tests on 16 doped crystals with gaps under 1 eV in r²SCAN, it missed 66 measured coefficients by 20 μV/K in the median, and nine in ten by under 70."}, "notes": ["BoltzTraP2 interpolated the bands from 194 k-points that symmetry leaves distinct, and misses further points near the edges by about 2 meV.", "Each mass is that of one parabolic band with as many holes and the same conductivity or Seebeck coefficient. Those are of the holes alone, and count the undoped crystal's own among them.", "The values without an axis are for grains of all orientations side by side.", "While one sign of carrier conducts, the coefficient depends on how the relaxation time changes with energy, and not on its length. The second set of values has scattering in proportion to the density of states, which in doped crystals missed measurements by more, nearly always falling short, and sometimes had the wrong sign.", "Doping only moves the Fermi level in the static crystal's bands, which is crude at 10²¹ per cm³. Phonon drag and polarons are left out, and whether the crystal can be so doped or so heated isn't calculated.", "The remaining notes are on the crystal's structure and ground state.", "With spin–orbit coupling a gap in r²SCAN is usually too narrow, so it needn't be nearer the real one than the gap without."], "caution": "Some of these results are doubtful; see the notes after them.", "values": {"net_doping_per_cm3": [1e+18, 1e+19, 1e+20, 1e+21], "seebeck_coefficient_microvolt_per_K": {"300 K": [318, 172, 89, 37], "600 K": [494, 310, 168, 72], "900 K": [430, 400, 230, 102]}, "seebeck_coefficient_with_scattering_by_density_of_states_microvolt_per_K": {"300 K": [205, 53, 29, 18], "600 K": [342, 161, 61, 33], "900 K": [180, 243, 105, 46]}, "seebeck_coefficient_by_axis_microvolt_per_K": {"a": {"300 K": [308, 164, 89, 36], "600 K": [487, 304, 165, 70], "900 K": [425, 394, 226, 99]}, "c": {"300 K": [350, 192, 89, 38], "600 K": [512, 324, 174, 74], "900 K": [442, 413, 240, 107]}}, "conductivity_over_relaxation_time_1e18_per_ohm_m_s": {"300 K": [0.1, 0.81, 6.1, 52], "600 K": [0.071, 0.67, 5.9, 51], "900 K": [0.073, 0.6, 5.6, 50]}, "conductivity_over_relaxation_time_by_axis_1e18_per_ohm_m_s": {"a": {"300 K": [0.12, 0.89, 6.4, 51], "600 K": [0.076, 0.72, 6.1, 51], "900 K": [0.077, 0.63, 5.8, 50]}, "c": {"300 K": [0.069, 0.65, 5.4, 53], "600 K": [0.059, 0.58, 5.3, 52], "900 K": [0.065, 0.54, 5.2, 51]}}, "undoped_seebeck_coefficient_microvolt_per_K": {"600 K": -328, "900 K": -248}, "undoped_seebeck_coefficient_with_scattering_by_density_of_states_microvolt_per_K": {"600 K": -430, "900 K": -365}, "undoped_seebeck_coefficient_by_axis_microvolt_per_K": {"a": {"600 K": -315, "900 K": -251}, "c": {"600 K": -359, "900 K": -242}}, "undoped_conductivity_over_relaxation_time_1e18_per_ohm_m_s": {"600 K": 0.0023, "900 K": 0.054}, "undoped_conductivity_over_relaxation_time_by_axis_1e18_per_ohm_m_s": {"a": {"600 K": 0.0024, "900 K": 0.056}, "c": {"600 K": 0.0021, "900 K": 0.049}}, "undoped_carriers_of_each_sign_per_cm3": {"600 K": 9200000000000000.0, "900 K": 2.4e+17}, "fermi_level_below_the_valence_band_top_eV": {"300 K": [-0.02, 0.05, 0.17, 0.45], "600 K": [-0.14, -0.01, 0.15, 0.44], "900 K": [-0.28, -0.1, 0.1, 0.42]}, "conductivity_mass_in_electron_masses": {"300 K": [0.28, 0.35, 0.47, 0.54], "600 K": [0.4, 0.42, 0.48, 0.55], "900 K": [0.46, 0.47, 0.5, 0.56]}, "seebeck_mass_in_electron_masses": {"300 K": [0.25, 0.35, 0.68, 1.2], "600 K": [0.5, 0.55, 0.78, 1.2], "900 K": [0.74, 0.76, 0.89, 1.2]}, "highest_power_factor_over_relaxation_time_1e10_W_per_m_K2_s": {"300 K": 7.7, "600 K": 27, "900 K": 52}, "doping_at_that_power_factor_per_cm3": {"300 K": 6e+20, "600 K": 8e+20, "900 K": 9e+20}, "seebeck_coefficient_at_that_power_factor_microvolt_per_K": {"300 K": 49, "600 K": 82, "900 K": 106}, "with_a_coefficient_of_at_least_100_microvolt_per_K": {"highest_power_factor_over_relaxation_time_1e10_W_per_m_K2_s": {"300 K": 4.5, "600 K": 25}, "doping_at_that_power_factor_per_cm3": {"300 K": 7e+19, "600 K": 5e+20}, "seebeck_coefficient_at_that_power_factor_microvolt_per_K": {"300 K": 100, "600 K": 101}}, "gap_of_these_bands_eV": 0.73}, "structure": {"cell": {"a": 5.781, "c": 11.359}, "sites": [["Be", "2a", 0, 0, 0], ["Zn", "2b", 0, 0, 0.5], ["Sn", "4d", 0, 0.5, 0.25], ["As", "8i", 0.2364, 0.2364, 0.1066]], "relaxed_in": "r²SCAN", "starting_structure": "a calculated one from the Alexandria database"}, "ground_state": {"method": "r²SCAN", "program": "dft", "energy_above_hull_meV_per_atom": 4, "magnetic_order": "none"}, "notes_on_the_results": {"notes": ["The bands are r²SCAN's, corrected by a fit to HSE06's own levels at 51 k-points. Near the edges the fit misses a point that is left out of it by about 2 meV, on average.", "The bands have a gap of 0.73 eV, against a gap of 0.37 eV in r²SCAN with spin–orbit coupling. HSE06 was made self-consistent on a thin k-mesh, which can widen a narrow gap by about 0.05 eV.", "Within 0.3 eV of their top, the valence bands have maxima at Γ (one valley) and at Γ (one valley, 0.15 eV lower).", "The undoped crystal's own electrons and holes change the coefficient by 10 μV/K or more up to 10¹⁸ per cm³ at 900 K, and the second set's often at heavier doping and lower temperature too. Those values hang on the gap, and on giving electrons and holes the same relaxation time.", "The undoped values hang on the gap, and the coefficient above all on the assumption that electrons and holes have the same relaxation time. At 600 K they hold only for a perfect crystal, since a real one's defects can outnumber so few carriers. At 300 K the gap is too wide for the sums to give them.", "The highest power factor is sought among the dopings of 10¹⁷ to 10²¹ per cm³ that give the coefficient the carriers' own sign, and leave the Fermi level within 0.5 eV of the gap. At 300 and 600 K its coefficient is under 100 μV/K in size, so the carriers' own conduction of heat would leave a poor thermoelectric.", "The remaining notes are on the crystal's structure and ground state.", "In r²SCAN, a gap as narrow as this crystal's is often half the real one, or less."]}, "run_times": {"this_property": ["r²SCAN+SOC single point with band energies, 4 runs (8 atoms, 5×5×5 k-mesh): from 13 s (bands at 27 k-points) to 27 s (bands at 84 k-points) on 16 vCPUs (AMD EPYC), summing to 81 s.", "r²SCAN+SOC single point with band energies, 4 runs (8 atoms, 5×5×5 k-mesh): from 22 s (bands at 1 k-point) to 26 s (bands at 5 k-points) on 4 vCPUs (AMD EPYC), summing to 96 s.", "Gaussian-process model of a hybrid's correction to the bands, 3 runs: 1 s each on 4 vCPUs (AMD EPYC), summing to 3 s.", "HSE06+SOC single point with band energies, 2 runs (8 atoms, 16 k-points, light settings): 83 s (bands at 20 k-points) and 2.1 min (bands at 26 k-points) on 16 vCPUs (AMD EPYC).", "BoltzTraP2, band interpolation and Boltzmann transport (8 atoms, 12 bands, 194 irreducible k-points): 8 s on 4 vCPUs (AMD EPYC).", "BoltzTraP2, band interpolation and search for valleys (8 atoms, 12 bands, 194 irreducible k-points): 6 s on 4 vCPUs (AMD EPYC).", "Together these used 85 vCPU-minutes."]}}